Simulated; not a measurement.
{"step": "Ru(dmbd)(CO)3* → Ru(CO)3* + dmbd*", "covered_by": "CO*, 6 in the cell, or 3.8 a nm²", "abbreviations": {"dmbd": "2,3-dimethylbutadiene, C6H10"}, "face": "Ru(0001)", "about": "Part of a network of reactions for the thermal atomic layer deposition of Ru on itself. The slab was cut from the crystal at rev-vdW-DF2's lattice (a = 2.711, c = 4.276 Å), and is 6.4 Å thick, with its lowest 50% of atoms held. In rev-vdW-DF2's tests of this slab with Cl, CO and an adatom, a finer k-mesh than the energies' moved an energy of adsorption by up to 0.01 eV (0.5%), a wider cell (where the site was the same) by 0.01 eV (0.6%), and more held layers by 0.07 eV (3.3%), where the percentages are of those energies' mean size.", "method": "Plane-wave PAW DFT in our DFT code. rev-vdW-DF2 made the structures and vibrations, from starts that learned potentials proposed, and r²SCAN+rVV10, optB88-vdW and RPBE are single points on those structures. optB88-vdW is close kin to rev-vdW-DF2, so their agreement shows little. RPBE has no dispersion, so it binds large fragments too weakly, to the slab and to each other. A star marks what is adsorbed. Energies are electronic, with no zero-point energy unless they say so. PET-MAD ran with D3 dispersion. The slab is Ru100, with its lowest 50 atoms held, in a cell of 1.59 nm² by 25 Å, with a dipole correction. Its k-mesh is 2×2 shifted for structures and 3×3 shifted for energies, which are extrapolated from a Gaussian smearing of 0.2 eV. Each energy had a search for lower electronic states. rev-vdW-DF2's also tested for a magnet, and the other methods have spin only where it found one. In a bond or a structure the slab's atoms are marked (s) and the layer's (l), and z is from the slab's highest atom under the layer alone. Atoms count as bonded within 1.22 times the sum of their covalent radii plus 0.1 Å, and hollows of different stacking aren't told apart. Wavenumbers are with the slab held still, so by the reduced mass the stretch of a bond to one of its atoms is too low, by up to about half where that atom is much the lighter. The layer is held still too, so the stretch of a heavy atom's bond to one of its light atoms can be several times too low. The layer's copies are spectators, and whatever the equation names is added to them. Every structure has that same count, which stay whole on the slab but are arranged anew, and its energy is taken against the layer alone, as its own search arranged it, which needn't be the lowest way. What is added can squeeze the spectators into the rest of a small cell, which can cost more than on a wide face at this coverage. Only a metal atom that is added, bare or in a complex, may bond to spectators, and not if one of its ligands is their like. Any other bond to one counts as another species, and so as another step. Whether such a layer would form, or last at a process's temperature, isn't tested here. Each reactant and product is at its lowest found, in a cell of its own with the whole layer. But Ru(dmbd)(CO)3* was sought by landing the free molecule, so a lower form may lie behind a barrier. A path may pass through such a form, and the values still count from the given one.", "the_layer_alone_in_rev-vdW-DF2": {"copies_by_their_bonds": {"C to 1 Ru": 6}}, "search": "The learned potential PET-MAD began 64 scans, tried tops in 160 further arrangements of the spectators, and refined the lowest. DFT tried 2 of its lowest paths, and a lower one may exist. Moves between sites, of the spectators too, are taken to be faster than the step.", "known_errors": ["Against 15 barriers of small molecules on Ru, Rh, Ir and NiAl, derived from measurements (three are those of functionals that match molecular beams, one of them RPBE), the mean absolute error was 0.41 eV (46% of the mean size) in rev-vdW-DF2, 0.50 (55%) in r²SCAN+rVV10, 0.35 (39%) in optB88-vdW and 0.16 (18%) in RPBE. On average rev-vdW-DF2 put the 7 from the gas 0.56 eV (77%) too low, the 5 splittings on the surface 0.29 eV (31%) too low and the 3 recombinations 0.28 eV (22%) too high. In rev-vdW-DF2, 29 differences between them of over 0.2 eV (0.87 on average) were 58% off, and 86% had the right sign. So rev-vdW-DF2 missed our pass mark (0.2 eV and 25%, with differences under 50% off and 85% right in sign). RPBE met it. Trends between faces are barely tested. No measured case had a halogen, a precursor or a large ligand, or was on Mo or a silicide.", "In all 26 whole reactions that were checked against tabulated enthalpies (of metal halides, carbonyls and RuO₄), all four methods put the way from the gaseous precursor to the film too far uphill, by a mean 1.6 to 1.9 eV a molecule (47% to 57% of the mean size). Their spread doesn't show this error, and how it's shared among the steps is unknown.", "That check is of clean faces. Among spectators only two values were checked, water's binding among O on Ru and CO's barrier to burning among O on Rh (with 0.44 of a layer, against the measured 0.5), and the mean absolute error was 0.18 eV (20% of the mean size) in rev-vdW-DF2, 0.33 (37%) in r²SCAN+rVV10, 0.18 (21%) in optB88-vdW and 0.27 (30%) in RPBE. These are too few for a pass.", "A lower arrangement may exist. A fragment that is no step's reactant has seldom had such a start.", "Of 161 random states and tops on covered faces, a search twice as long from another seed found one lower by over 0.1 eV for 29 (18%), by 1.12 eV at most, and only a higher one for 25. It found one for 1 of the 2 that had none.", "In 14 random cases with no spin in the narrower cells, VASP's r²SCAN+rVV10 gave the saddles' heights over their two ends within 0.008 eV of this program's on average (1.0% of their mean size), and 0.04 eV at worst."], "outcome": "On the lowest proposed path DFT found no saddle, and its start relaxed straight to the products. The top is no stationary point: DFT relaxed it with its reacting coordinates held where PET-MAD's path was highest, and with springs on any other bond within the adsorbate that was about to part.", "top_above_the_reactants_eV": {"covered": {"r²SCAN+rVV10": 0.78, "optB88-vdW": 0.74, "RPBE": 0.8}}, "top_above_the_free_molecule_eV": {"covered": {"r²SCAN+rVV10": -3.77, "optB88-vdW": -2.88, "RPBE": 0.72, "signs": "differ, but only by RPBE's"}}, "entrance": "PET-MAD pressed the molecule through the layer onto the slab and lifted it off in several ways, and DFT relaxed only the highest point of the lowest one or two, with the height of its centre held and springs that keep its bonds from stretching far, which can raise it. A point whose layer then moved by over 0.8 Å is passed over, so the easiest way in may be lower. It lay 2.5 Å from the slab, and at -0.44 eV against the free molecule in rev-vdW-DF2. So no clear barrier over the gas was seen, but the potential may hide one further in. The layer moved by up to 0.3 Å in that relaxation, so a point further in may lie higher.", "rates": {"about": "By transition-state theory, at kT/h over the highest in free energy of the top and the two sides, with no tunnelling, diffusion or count of equivalent paths. Where two fragments meet, a constant is per site, and is to be multiplied by both coverages. The adsorbate's atoms vibrate harmonically on a rigid slab, with imaginary modes and those under 50 cm⁻¹ raised to that, which understates the entropy of what is loosely bound. They leave out the layer's own vibrations and the entropy of its arrangements. The products apart have no energy here, so no rise to them is counted.", "°C": [200, 300, 400], "forward": {"rev-vdW-DF2_zero_point_change_to_the_top_eV": -0.04, "rev-vdW-DF2_prefactor_over_the_top_at_300_°C_per_s": "2.8e+13", "log10_rate_constant_per_s": {"rev-vdW-DF2": [6.7, 7.9, 8.8], "r²SCAN+rVV10": [5.6, 7.0, 8.0], "optB88-vdW": [5.9, 7.3, 8.2], "RPBE": [5.3, 6.8, 7.8], "range": [1.4, 1.1, 1.0], "range_without_RPBE": [1.1, 0.9, 0.8]}}, "from_the_gas": {"about": "Of an ideal gas that is trapped at every collision, and then either leaves or takes this step, on 15 sites a nm². It assumes a free way to where the path begins, which may be a ready hole in the layer, so the real chance may be orders of magnitude lower.", "collisions_per_site_and_s_at_10_Pa": [4900.0, 4500.0, 4100.0], "log10_chance_per_collision_if_the_way_in_is_free": {"rev-vdW-DF2": [0.0, 0.0, 0.0], "r²SCAN+rVV10": [0.0, 0.0, 0.0], "optB88-vdW": [0.0, 0.0, 0.0], "RPBE": [-13.7, -12.5, -11.7], "range": [13.7, 12.5, 11.7], "range_without_RPBE": [0.0, 0.0, 0.0]}}}, "in_rev-vdW-DF2": {"apart": {"Ru(dmbd)(CO)3*": "Ru to 3 Ru; C to 1 Ru (×3); C to 3 Ru (×2); H to 1 Ru"}, "along_the_path": {"top": {"eV_against_the_top_on_the_structures_mesh": 0.0, "parting_Ru1–C2_Å": 3.04, "bonded": "Ru to 3 Ru; C to 3 Ru; C to 1 Ru (×5); O to 1 Ru (×2)"}, "after": {"eV_against_the_top_on_the_structures_mesh": -0.19, "parting_Ru1–C2_Å": 3.8, "bonded": "Ru to 3 Ru; C to 3 Ru; C to 1 Ru (×3); C to 2 Ru (×2); O to 1 Ru (×2)"}}, "at_the_top": {"bonds_to_the_slab_Å": {"Ru1–Ru(s)": [2.65, 2.68, 2.98], "C2–Ru(s)": [2.23, 2.45, 2.5], "C5–Ru(s)": [2.19], "C10–Ru(s)": [2.47], "C11–Ru(s)": [2.22], "C18–Ru(s)": [2.08], "O19–Ru(s)": [2.31], "C20–Ru(s)": [2.08], "O21–Ru(s)": [2.32]}, "own_bonds_Å": {"C2–H3": 1.16, "C2–C5": 1.48, "C5–C6": 1.51, "C5–C10": 1.46, "C10–C11": 1.43, "C10–C14": 1.51, "Ru1–C18": 1.95, "C18–O19": 1.22, "Ru1–C20": 1.94, "C20–O21": 1.23, "Ru1–C22": 1.91, "C22–O23": 1.15}, "bader_charge_e": -1.01, "bader_charges_e": {"Ru1": 0.51, "C2": -0.29, "C5": -0.09, "C6": 0.02, "C10": -0.07, "C11": -0.16, "C14": 0.0, "C18": 0.57, "O19": -1.09, "C20": 0.57, "O21": -1.09, "C22": 0.9, "O23": -1.09}, "work_function_eV": {"the_layer_alone": 5.92, "with_it": 5.72}, "wavenumbers_cm-1": "102i 39 50 73 88 109 124 126 139 155 160 184 236 238 242 268 295 321 335 338 346 368 379 392 415 445 451 456 464 472 501 510 546 559 701 727 883 907 948 967 975 986 1012 1031 1144 1168 1240 1289 1329 1353 1361 1375 1416 1424 1441 1447 1527 1542 1982 2262 2688 2702 2904 2936 2977 2990 3041 3056 3091", "to_the_nearest_spectators_Å": ["H12–O(l) 2.38", "H7–O(l) 2.40", "O19–C(l) 3.02"], "structure_Å": "Ru1 0.00 0.00 2.14; C2 -1.23 -2.74 1.71; H3 -0.53 -2.04 2.31; H4 -2.25 -2.36 1.98; C5 -1.09 -4.18 2.06; C6 -2.17 -4.79 2.93; H7 -3.15 -4.33 2.75; H8 -1.92 -4.63 4.00; H9 -2.28 -5.88 2.78; C10 0.25 -4.74 2.16; C11 1.45 -3.96 2.12; H12 2.34 -4.42 2.55; H13 1.39 -2.88 2.30; C14 0.38 -6.16 2.66; H15 -0.02 -6.23 3.69; H16 -0.25 -6.90 2.09; H17 1.42 -6.49 2.68; C18 1.55 1.11 1.75; O19 2.29 2.01 2.11; C20 -1.52 1.14 1.77; O21 -2.24 2.07 2.12; C22 0.08 0.20 4.04; O23 0.14 0.38 5.17; Ru(s) -0.07 -2.02 -0.05; Ru(s) -1.43 0.25 -0.11; Ru(s) 1.38 0.20 -0.11; Ru(s) -1.36 -4.47 -0.09; Ru(s) -2.71 -2.09 -0.12; Ru(s) 1.34 -4.43 -0.04; Ru(s) 2.70 2.57 -0.09; Ru(s) -2.72 2.56 -0.10; O(l) 4.06 -6.05 2.52; O(l) -5.44 -3.66 2.50; C(l) 1.24 4.82 1.87"}}, "notes": ["The clean face's top is no saddle."], "doubts": ["Some of these results are doubtful; see the notes after them."], "notes_on_the_results": {"doubts": ["Ru(dmbd)(CO)3* has a ligand that touches its Ru only by another atom than the usual C, which is 2.71 Å away.", "In rev-vdW-DF2 1 of 6 starts of Ru(dmbd)(CO)3* didn't stay as they were. The lowest of those became Ru(dmbd)(CO)2* + CO*, 0.32 eV above the given state, which may be short-lived."]}, "run_times": ["a search for a fragment's layers with the learned potential PET-MAD (162 atoms): 6,387 s on 16 vCPUs (Intel Xeon).", "anneals by molecular dynamics, and relaxations with a learned potential, and not DFT (112 atoms): 91 s on one shared H100.", "relaxations with a learned potential, and not DFT (112 atoms): 1 s on one shared H100.", "rev-vdW-DF2 relaxation of a slab in our DFT code, 4 runs (112 atoms): 231 to 380 s each on 16 vCPUs (AMD EPYC, Intel Xeon).", "rev-vdW-DF2 single point on a slab in our DFT code, with a search for lower electronic states, 3 runs (112 to 135 atoms): 95 to 1,033 s each on 16 vCPUs (AMD EPYC, Intel Xeon).", "a search for a fragment's poses with the learned potential PET-MAD (123 atoms): 978 s on 16 vCPUs (AMD EPYC).", "a search for a step's saddles with the learned potential PET-MAD, 3 runs (123 to 135 atoms): 2,233 to 6,854 s each on 16 vCPUs (AMD EPYC, Intel Xeon).", "a search for a fragment's poses among spectators with the learned potential PET-MAD (135 atoms): 1,200 s on 16 vCPUs (Intel Xeon).", "rev-vdW-DF2 search for a saddle and its ends in our DFT code, with the learned potential PET-MAD choosing the steps (135 atoms): 3,295 s on 16 vCPUs (AMD EPYC).", "r²SCAN+rVV10 single point on a slab in our DFT code, with a search for lower electronic states, 2 runs (112 to 135 atoms): 427 to 1,021 s each on 16 vCPUs (AMD EPYC, Intel Xeon).", "optB88-vdW single point on a slab in our DFT code, with a search for lower electronic states, 2 runs (112 to 135 atoms): 132 to 497 s each on 16 vCPUs (AMD EPYC, Intel Xeon).", "RPBE single point on a slab in our DFT code, with a search for lower electronic states, 2 runs (112 to 135 atoms): 100 to 239 s each on 16 vCPUs (AMD EPYC, Intel Xeon).", "rev-vdW-DF2 force constants of an adsorbate by finite differences in our DFT code, 4 runs (135 atoms): 1,651 to 2,680 s each on 16 vCPUs (AMD EPYC, Intel Xeon)."]}